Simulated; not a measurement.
{"formula": "Fe23O25", "space_group": "P-1", "property": "a calculation that gave no result", "of": {"calculation": "relaxation and ground state"}, "method": {"name": "r²SCAN+U (U = 2.5 eV on Fe)", "program": "dft"}, "structure": {"cell": {"a": 6.817, "b": 6.852, "c": 12.069, "alpha": 87.12, "beta": 73.68, "gamma": 72.78}, "sites": [["Fe", "1a", 0, 0, 0], ["Fe", "2i", 0.0385, 0.4141, 0.8742], ["Fe", "2i", 0.119, 0.1835, 0.6401], ["Fe", "2i", 0.1548, 0.6056, 0.5251], ["Fe", "2i", 0.1965, 0.0042, 0.3918], ["Fe", "2i", 0.2296, 0.3974, 0.2772], ["Fe", "2i", 0.2646, 0.8127, 0.1614], ["Fe", "2i", 0.3088, 0.2042, 0.0453], ["Fe", "2i", 0.3533, 0.5996, 0.9171], ["Fe", "2i", 0.3811, 0.9935, 0.7986], ["Fe", "2i", 0.4367, 0.4123, 0.6813], ["Fe", "2i", 0.4799, 0.801, 0.5617], ["O", "1h", 0.5, 0.5, 0.5], ["O", "2i", 0.0121, 0.7006, 0.9572], ["O", "2i", 0.0648, 0.1054, 0.8214], ["O", "2i", 0.1194, 0.4722, 0.6962], ["O", "2i", 0.1567, 0.9034, 0.5626], ["O", "2i", 0.1875, 0.304, 0.4606], ["O", "2i", 0.2367, 0.6864, 0.3379], ["O", "2i", 0.2947, 0.0944, 0.2215], ["O", "2i", 0.3106, 0.5009, 0.0989], ["O", "2i", 0.3499, 0.9046, 0.9694], ["O", "2i", 0.3922, 0.2911, 0.8464], ["O", "2i", 0.4274, 0.6951, 0.7378], ["O", "2i", 0.4566, 0.1075, 0.6307]], "relaxed_in": null, "starting_structure": "a calculated one from the Materials Project"}, "notes_on_the_results": {"notes": ["It was stopped before it finished."]}, "run_times": {"relaxation_and_ground_state": ["The learned potential PET-OMat, first guess at the structure, which DFT may not use (48 atoms): 12 s on 4 vCPUs (Intel Xeon).", "r²SCAN+U single point, 5 runs (48 atoms, 24 k-points, spin-polarised): 3.7 to 9.4 min each on 4 vCPUs (Intel Xeon), summing to 27 min.", "r²SCAN+U single point (48 atoms, 96 k-points, spin-polarised): 12 s on one H100 GPU.", "r²SCAN+U single point (48 atoms, 90 k-points, spin-polarised): 4.0 min on 16 vCPUs (AMD EPYC).", "r²SCAN+U search for the lowest filling of the orbitals (48 atoms, 9 k-points, spin-polarised, light settings): 6.0 min on 16 vCPUs (AMD EPYC).", "r²SCAN+U search for the lowest filling of the orbitals, with its SCF unconverged (48 atoms, 9 k-points, spin-polarised, light settings): 9.9 min on 4 vCPUs (AMD EPYC).", "r²SCAN+U relaxation, 3 runs (48 atoms, spin-polarised): from 9 s (24 k-points, 10 steps) to 32 s (90 k-points, 14 steps) on one H100 GPU, summing to 58 s.", "r²SCAN+U single point, with its SCF unconverged, 43 runs (spin-polarised): from 7.1 min (48 atoms, 48 k-points, light settings) to 56 min (96 atoms, 30 k-points, light settings) on 16 vCPUs, summing to 12 h.", "r²SCAN+U single point, 3 runs (48 atoms, spin-polarised): from 4.1 min (90 k-points) to 5.8 min (96 k-points) on one H100 GPU, summing to 14 min.", "r²SCAN+U single point, 66 runs (spin-polarised, light settings): from 4.0 min (48 atoms, 48 k-points) to 45 min (96 atoms, 30 k-points) on 32 vCPUs, summing to 17 h.", "r²SCAN+U single point, 3 runs (spin-polarised, light settings): from 7.5 min (48 atoms, 50 k-points) to 20 min (96 atoms, 25 k-points) on 16 vCPUs (AMD EPYC), summing to 40 min.", "r²SCAN+U single point, 5 runs (spin-polarised, light settings): from 72 s to 4.8 min (both of those: 48 atoms, 50 k-points) on 32 vCPUs, summing to 14 min.", "r²SCAN+U single point, 59 runs (light settings): from 24 s (48 atoms, 48 k-points) to 7.8 min (48 atoms, 50 k-points, spin-polarised) on 16 vCPUs (AMD EPYC), summing to 2.7 h.", "r²SCAN+U relaxation (96 atoms, 12 k-points, spin-polarised, 7 steps): 4.2 min on 16 vCPUs (AMD EPYC).", "Together these used 799 vCPU-hours and 15 min of an H100."]}}